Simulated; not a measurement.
{"material": "amorphous SiO₂/largely crystalline HfO₂ with an oxide layer of 75% Ge and 25% Th", "family": "dipole layers between amorphous silica and largely crystalline hafnia", "design": {"dopant": "Ge", "codopant": "Th", "share": 25}, "added_cations_1e14_per_cm2": {"Ge": 5.44, "Th": 1.81}, "method": "Learned potentials made this structure. NEP89 quenched the two films, and PET-MAD relaxed them, and then, with every mass set to 25 u, melted the middle of the stack at 5000 K, held it at 3200 K for 4.5 ps, cooled it to 1400 K in 9 ps and then to 100 K, and relaxed it. r²SCAN at 500 eV (PAW, Γ point, dipole correction) then relaxed it for up to 12 steps, towards 0.12 eV/Å. Atoms tagged 0 stayed where the potentials put them, and those tagged 2 moved as one body. The undoped stacks' and crystalline oxides' values were calculated beforehand in the DFT code, with the same PAW files. A threshold shift is the vacuum step of a blank, which is the same stack with a layer of HfO₂, less this stack's.", "check_against_measurements": "This method missed its check: for six elements, differences between mean shifts were 0.32 V off, where 0.25 was allowed and predicting no change gives 0.44. That supports a large change's direction, and not its size. The other quantities are unchecked. No measured shift was compared for Ge. No measured shift was compared for Th.", "limits": "There is no silicon channel, gate metal or fixed charge, and the layer was put at the interface by hand. The potentials have no explicit long-range electrostatics. PET-MAD's energies favour large dipoles more than r²SCAN's do, so it probably exaggerates differences between layers. The slab's free faces can set its gap. The melt's height is fixed by an assumed volume for each oxide, which the added thickness mostly repeats.", "note": "This is one small glass. Its step scatters from glass to glass by 0.6 to 1.2 V, depending on the layer, so only the mean of many is a prediction. A state's shares are as the DFT code divides it among the atoms, and another division would give other shares.", "zero_of_the_shifts": "The blank only adds HfO₂ to HfO₂, which should shift nothing, yet its vacuum step lies 0.26 ± 0.05 V from that of the stack with no layer, for an unknown cause. So the zero of these shifts is unsure by about that much, and those from the blank were mostly more negative than the measured ones. This layer's mean shift is negative from the blank and positive from the stack with no layer, so the calculation doesn't show which way it moves a threshold.", "threshold_shift_of_all_cells_V": {"mean": -0.106, "standard_error": 0.07, "cells": 124, "mean_from_the_stack_with_no_layer": 0.166}, "r2SCAN": {"vacuum_step_hafnia_less_silica_eV": -1.564, "slab_gap_eV": 4.328, "highest_filled_state_shares": {"O": 0.95, "Si": 0.01, "Hf": 0.03, "Ge": 0.01, "Th": 0.01}, "lowest_empty_state_shares": {"O": 0.48, "Si": 0.01, "Hf": 0.41, "Ge": 0.09, "Th": 0.01}, "threshold_shift_V": 0.548, "largest_force_left_eV_per_angstrom": 0.103, "dopants": {"Ge": {"effective_coordination_number": 3.95, "oxygen_bond_angstrom": 1.751, "share_of_its_oxygens_on_Si": 0.32, "share_of_its_oxygens_on_Hf": 0.59}, "Th": {"effective_coordination_number": 5.53, "oxygen_bond_angstrom": 2.331, "share_of_its_oxygens_on_Si": 0.58, "share_of_its_oxygens_on_Hf": 0.5}}, "Si_O_Si_bridges": 41, "oxygens_on_one_Si": 14, "O_O_bonds": 0}, "structure_from_the_learned_potentials": {"cell_angstrom": [10.5, 10.5, 29.0], "elements": "O Si O O O Si Si Si Si O O Si O O O O Si O O O O O O Si O Si O O O O O Si O O O O Si O O Si O O Si O Si Si O O O Si Si Si Si O Si Si O Si O O O Si Si O O O O O O O O O O Hf O O O Hf Hf Hf O O O Hf O O O O Hf Hf Hf Hf O Hf Hf O O O O O Hf Hf O O O Hf Hf Hf O O O O O O O Hf O O O O O O O Hf O O Hf Hf Hf O O Hf O O O O Hf O O O O O O Hf O O O O Ge O Ge O O O Th O O Th Ge O Ge O O Ge O O O Ge", "tags": "100111011111110000011000110101110111101010111000010100011101000001110001222211122121211111112122112221212221222211121112211212122111221122112212111111111111111111111111", "positions_angstrom": [[4.565, 9.832, 13.044], [4.524, 10.298, 5.701], [1.972, 4.996, 6.247], [3.195, 0.065, 9.623], [2.263, 5.609, 10.554], [4.314, 3.03, 11.994], [3.104, 3.962, 6.818], [8.337, 5.247, 14.184], [6.131, 10.206, 13.034], [0.34, 7.447, 10.548], [2.428, 4.767, 15.528], [3.692, 0.76, 16.336], [3.94, 1.488, 11.674], [7.155, 4.589, 10.695], [4.598, 0.019, 7.339], [3.506, 0.895, 5.038], [0.924, 6.164, 6.712], [7.426, 4.479, 6.094], [9.435, 8.549, 8.411], [6.474, 4.765, 17.973], [6.816, 10.366, 11.552], [1.912, 10.171, 6.643], [0.801, 6.593, 8.282], [9.848, 1.529, 6.046], [3.602, 2.142, 15.457], [6.087, 7.443, 13.427], [3.828, 8.836, 5.477], [8.069, 2.186, 11.316], [4.62, 3.964, 6.15], [0.881, 2.869, 14.642], [4.75, 6.226, 9.75], [9.954, 7.19, 9.169], [3.237, 8.404, 7.996], [5.861, 3.204, 12.473], [7.203, 6.325, 13.868], [1.669, 7.184, 12.833], [2.722, 0.612, 11.072], [7.57, 10.186, 7.294], [8.347, 4.17, 12.984], [2.565, 8.672, 6.521], [9.418, 10.484, 11.999], [9.697, 3.078, 6.452], [7.342, 3.504, 11.878], [3.226, 7.91, 11.0], [4.777, 7.633, 10.568], [2.15, 1.126, 5.921], [9.974, 0.565, 7.359], [9.91, 5.659, 6.329], [6.497, 2.114, 6.682], [3.591, 5.064, 9.776], [7.138, 0.727, 6.111], [8.198, 0.584, 11.109], [8.919, 4.444, 6.8], [8.658, 4.427, 8.419], [4.135, 9.626, 8.624], [7.433, 5.06, 9.2], [5.218, 8.863, 9.573], [1.81, 7.029, 11.233], [6.092, 4.233, 8.297], [3.741, 1.266, 17.923], [2.488, 2.455, 6.817], [8.942, 10.105, 8.177], [6.124, 3.7, 6.753], [1.508, 7.546, 6.038], [8.492, 1.073, 5.266], [8.406, 6.505, 9.426], [8.576, 0.289, 9.583], [9.845, 5.74, 14.628], [3.309, 4.565, 8.283], [6.03, 0.002, 5.165], [0.724, 1.404, 5.188], [4.143, 3.816, 10.615], [3.567, 2.687, 22.144], [5.317, 3.804, 22.425], [0.07, 5.214, 21.943], [5.31, 5.174, 23.894], [10.387, 7.935, 18.939], [7.323, 0.71, 19.966], [7.291, 4.724, 19.798], [7.07, 1.22, 23.535], [7.068, 10.464, 21.953], [8.667, 9.33, 20.228], [1.816, 10.424, 23.907], [0.318, 0.101, 16.214], [7.064, 7.938, 22.136], [5.294, 9.285, 20.314], [1.921, 9.184, 20.387], [2.075, 9.924, 12.079], [10.134, 3.229, 16.152], [0.148, 9.972, 19.818], [10.431, 5.762, 19.326], [1.806, 7.953, 17.889], [3.555, 5.214, 21.944], [5.198, 2.71, 18.617], [8.821, 3.802, 22.428], [8.814, 5.177, 23.895], [1.09, 9.902, 17.989], [5.209, 4.032, 20.272], [8.822, 10.425, 23.905], [5.318, 10.425, 23.908], [5.315, 9.055, 22.435], [3.405, 5.254, 19.857], [3.564, 10.463, 21.951], [4.999, 10.384, 16.041], [0.07, 2.687, 22.146], [3.561, 6.466, 23.529], [1.818, 3.805, 22.432], [0.29, 2.603, 19.34], [0.069, 10.465, 21.947], [0.063, 7.939, 22.139], [5.321, 2.367, 23.955], [1.81, 7.618, 23.958], [9.115, 4.012, 20.321], [4.828, 6.593, 19.704], [5.158, 1.274, 20.004], [3.569, 1.218, 23.535], [9.405, 1.205, 19.695], [7.157, 2.638, 19.259], [0.853, 8.227, 15.819], [1.82, 2.367, 23.962], [5.315, 7.615, 23.957], [6.169, 2.432, 16.732], [8.044, 4.289, 15.542], [7.062, 6.468, 23.524], [3.369, 6.988, 16.86], [7.06, 5.213, 21.939], [3.418, 0.113, 19.773], [8.815, 9.055, 22.431], [0.069, 1.216, 23.535], [0.642, 1.936, 17.334], [4.662, 7.275, 14.14], [8.305, 8.305, 18.274], [7.071, 2.688, 22.141], [8.811, 7.617, 23.956], [7.136, 10.329, 18.275], [1.942, 6.537, 19.425], [1.813, 9.055, 22.432], [3.563, 7.938, 22.145], [1.649, 1.2, 19.894], [9.146, 1.596, 15.801], [1.814, 5.175, 23.906], [8.819, 2.368, 23.962], [9.157, 9.662, 16.87], [0.063, 6.469, 23.529], [8.442, 6.357, 19.359], [5.826, 7.445, 11.799], [3.616, 8.993, 18.43], [0.526, 0.009, 14.153], [3.735, 5.347, 16.518], [2.458, 10.316, 15.863], [2.574, 3.273, 14.631], [3.769, 4.317, 18.022], [5.179, 4.916, 15.581], [8.61, 7.141, 16.616], [7.179, 0.285, 15.973], [6.819, 8.876, 13.809], [10.083, 4.106, 18.04], [2.911, 8.642, 14.025], [6.499, 4.119, 16.373], [3.284, 3.61, 13.093], [10.186, 6.887, 15.99], [1.599, 4.044, 20.161], [1.296, 1.488, 11.268], [5.084, 8.143, 18.984], [6.387, 7.89, 17.904], [0.652, 6.17, 17.297], [6.662, 0.924, 13.933], [0.532, 0.366, 12.468]]}, "structure_after_r2SCAN": {"cell_angstrom": [10.5, 10.5, 29.0], "elements": "O Si O O O Si Si Si Si O O Si O O O O Si O O O O O O Si O Si O O O O O Si O O O O Si O O Si O O Si O Si Si O O O Si Si Si Si O Si Si O Si O O O Si Si O O O O O O O O O O Hf O O O Hf Hf Hf O O O Hf O O O O Hf Hf Hf Hf O Hf Hf O O O O O Hf Hf O O O Hf Hf Hf O O O O O O O Hf O O O O O O O Hf O O Hf Hf Hf O O Hf O O O O Hf O O O O O O Hf O O O O Ge O Ge O O O Th O O Th Ge O Ge O O Ge O O O Ge", "tags": "100111011111110000011000110101110111101010111000010100011101000001110001222211122121211111112122112221212221222211121112211212122111221122112212111111111111111111111111", "positions_angstrom": [[4.55, 9.74, 12.863], [4.524, 10.298, 5.701], [1.972, 4.996, 6.247], [3.198, 0.083, 9.6], [2.25, 5.568, 10.545], [4.292, 3.033, 11.961], [3.104, 3.962, 6.818], [8.312, 5.168, 14.093], [6.101, 10.146, 12.899], [0.324, 7.424, 10.54], [2.286, 4.562, 15.483], [3.651, 0.643, 16.164], [3.93, 1.482, 11.675], [7.099, 4.643, 10.677], [4.598, 0.019, 7.339], [3.506, 0.895, 5.038], [0.924, 6.164, 6.712], [7.426, 4.479, 6.094], [9.435, 8.549, 8.411], [6.398, 4.603, 17.81], [6.813, 10.302, 11.436], [1.912, 10.171, 6.643], [0.801, 6.593, 8.282], [9.848, 1.529, 6.046], [3.544, 1.994, 15.238], [6.08, 7.392, 13.371], [3.828, 8.836, 5.477], [7.921, 2.2, 11.169], [4.62, 3.964, 6.15], [0.808, 2.693, 14.43], [4.723, 6.229, 9.705], [9.944, 7.186, 9.157], [3.237, 8.404, 7.996], [5.819, 3.244, 12.477], [7.202, 6.274, 13.8], [1.635, 7.115, 12.812], [2.715, 0.618, 11.05], [7.57, 10.186, 7.294], [8.34, 4.104, 12.89], [2.565, 8.672, 6.521], [9.36, 10.622, 12.038], [9.697, 3.078, 6.452], [7.272, 3.512, 11.811], [3.203, 7.873, 11.003], [4.753, 7.616, 10.549], [2.15, 1.126, 5.921], [9.974, 0.565, 7.359], [9.91, 5.659, 6.329], [6.497, 2.114, 6.682], [3.588, 5.054, 9.768], [7.138, 0.727, 6.111], [8.159, 0.609, 11.063], [8.919, 4.444, 6.8], [8.658, 4.427, 8.419], [4.135, 9.626, 8.624], [7.422, 5.068, 9.18], [5.203, 8.856, 9.574], [1.787, 6.984, 11.217], [6.092, 4.233, 8.297], [3.686, 1.137, 17.746], [2.488, 2.455, 6.817], [8.942, 10.105, 8.177], [6.124, 3.7, 6.753], [1.508, 7.546, 6.038], [8.492, 1.073, 5.266], [8.394, 6.511, 9.391], [8.636, 0.295, 9.577], [9.846, 5.582, 14.525], [3.309, 4.565, 8.283], [6.03, 0.002, 5.165], [0.724, 1.404, 5.188], [4.161, 3.792, 10.566], [3.51, 2.505, 21.961], [5.26, 3.622, 22.242], [0.013, 5.032, 21.76], [5.253, 4.993, 23.711], [10.322, 7.798, 18.781], [7.244, 0.522, 19.78], [7.246, 4.54, 19.612], [7.013, 1.039, 23.352], [7.01, 10.282, 21.77], [8.584, 9.167, 20.046], [1.759, 10.243, 23.724], [0.275, -0.029, 16.103], [7.007, 7.756, 21.953], [5.272, 9.113, 20.134], [1.867, 9.007, 20.197], [2.037, 9.907, 12.0], [10.098, 3.102, 15.977], [0.077, 9.812, 19.646], [10.381, 5.583, 19.16], [1.762, 7.81, 17.787], [3.498, 5.033, 21.761], [5.147, 2.553, 18.454], [8.764, 3.621, 22.245], [8.757, 4.996, 23.712], [1.064, 9.772, 17.858], [5.156, 3.872, 20.102], [8.765, 10.243, 23.722], [5.26, 10.244, 23.725], [5.258, 8.874, 22.252], [3.34, 5.093, 19.691], [3.507, 10.281, 21.768], [4.946, 10.262, 15.838], [0.012, 2.506, 21.963], [3.504, 6.284, 23.346], [1.76, 3.623, 22.249], [0.224, 2.444, 19.164], [0.012, 10.283, 21.764], [0.006, 7.757, 21.956], [5.264, 2.186, 23.772], [1.752, 7.436, 23.776], [9.068, 3.824, 20.146], [4.724, 6.454, 19.524], [5.09, 1.114, 19.844], [3.511, 1.036, 23.352], [9.339, 1.032, 19.485], [7.1, 2.458, 19.081], [0.84, 8.104, 15.719], [1.763, 2.186, 23.779], [5.258, 7.433, 23.774], [6.101, 2.299, 16.558], [7.976, 4.189, 15.42], [7.005, 6.286, 23.341], [3.312, 6.814, 16.768], [7.003, 5.032, 21.756], [3.341, -0.032, 19.59], [8.758, 8.874, 22.248], [0.012, 1.035, 23.352], [0.625, 1.82, 17.159], [4.666, 7.232, 14.099], [8.252, 8.134, 18.094], [7.014, 2.507, 21.958], [8.754, 7.436, 23.773], [7.032, 10.161, 18.09], [1.866, 6.373, 19.308], [1.756, 8.874, 22.249], [3.506, 7.757, 21.962], [1.579, 1.038, 19.738], [9.108, 1.476, 15.652], [1.757, 4.994, 23.722], [8.761, 2.186, 23.779], [9.104, 9.54, 16.746], [0.006, 6.288, 23.346], [8.401, 6.173, 19.18], [5.82, 7.387, 11.749], [3.578, 8.862, 18.253], [0.518, -0.142, 14.063], [3.642, 5.179, 16.388], [2.409, 10.193, 15.753], [2.486, 3.143, 14.478], [3.707, 4.135, 17.872], [5.07, 4.768, 15.418], [8.602, 7.006, 16.442], [7.143, 0.184, 15.813], [6.808, 8.84, 13.715], [10.008, 3.951, 17.865], [2.907, 8.596, 13.932], [6.41, 3.988, 16.195], [3.225, 3.644, 13.004], [10.194, 6.756, 15.853], [1.539, 3.872, 19.993], [1.304, 1.517, 11.259], [5.033, 7.988, 18.792], [6.34, 7.694, 17.729], [0.614, 6.023, 17.174], [6.602, 0.88, 13.791], [0.52, 0.375, 12.421]]}, "run_times": ["melt and quench of 2 cells with the learned potential PET-MAD, 64 runs (168 atoms): 2,076 to 5,942 s each on 4 vCPUs (AMD EPYC, Intel Xeon).", "r²SCAN relaxation, 127 runs (168 atoms): 163 to 1,431 s each on 16 vCPUs (AMD EPYC, Intel Xeon).", "HSE06 single point, 4 runs (168 atoms): 518 to 877 s each on 16 vCPUs (AMD EPYC, Intel Xeon)."]}